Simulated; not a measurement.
{"formula": "CoPO4", "space_group": "Pna2_1", "property": "Bader charges", "method": {"name": "r²SCAN+U (U = 2.3 eV on Co), with Bader's analysis of the density", "program": "our DFT code", "known_error": "In our tests on over 100 crystals, our DFT code's and VASP's mean charges of an element differed by 0.01 e in the median, and by about 0.3 e at most, in perchlorates, where our DFT code's match a calculation with all the electrons."}, "notes": ["A Bader charge is not an oxidation state: in a salt it's usually smaller, and in an alloy it also counts how the atoms share the space.", "Our own script averages the atoms' charges, and gives any maximum of the density on a bond between two like atoms of a non-metal or metalloid to those atoms.", "The remaining notes are on the crystal's structure and ground state.", "In our tests on oxides, the gap in r²SCAN with a U missed measured ones by 0.5 eV on average, and was about as often too wide as too narrow.", "r²SCAN+U can choose the wrong magnetic order, or give one to a crystal that really has none."], "caution": "The crystal's structure or ground state is in some doubt; see the notes after the results.", "structure": {"cell": {"a": 10.43, "b": 5.08, "c": 6.657}, "sites": [["Co", "4a", 0.1527, 0.1667, 0], ["P", "4a", 0.0963, 0.6687, 0.2552], ["O", "4a", 0.0433, 0.2516, 0.7942], ["O", "4a", 0.1028, 0.3708, 0.2166], ["O", "4a", 0.1448, 0.8126, 0.0669], ["O", "4a", 0.1769, 0.7346, 0.4423]], "relaxed_in": "r²SCAN+U (U = 2.3 eV on Co)", "starting_structure": "a calculated one from the Materials Project"}, "values": {"mean_charges_e": {"Co": 1.79, "P": 3.89, "O": -1.42}, "mean_basin_volumes_Å3": {"Co": 9.9, "P": 2.8, "O": 18.3}}, "ground_state": {"method": "r²SCAN+U", "program": "our DFT code", "energy_above_hull_meV_per_atom": 68, "magnetic_order": "antiferromagnetic"}, "notes_on_the_results": {"notes": ["The basins leave out 3% of the cell, where the density is under 0.001 electrons per bohr³.", "The remaining notes are on the crystal's structure and ground state.", "Another structure of this formula, one from the Materials Project in space group Cmcm, lies 53 meV per atom below the crystal.", "Another structure of this formula, one from the Materials Project in space group Pnma, lies 46 meV per atom below the crystal."]}, "run_times": {"this_property": ["Our DFT code, r²SCAN+U single point with Bader charges (24 atoms, 108 k-points, spin-polarised): 85 s on 16 vCPUs (AMD EPYC)."]}}